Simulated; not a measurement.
{"material": "Pnma Cr₃C(010) on Pmmn Cu₃Al(100)", "family": "joints between two conductors", "design": {"substrate": "Cu3Al", "film": "Cr3C", "fit": 1}, "method": "One abrupt interface between two stoichiometric slabs in vacuum, at 0 K, with the film strained to the substrate. Indices are on the axes of each space group's standard setting. Each crystal was relaxed beforehand in r²SCAN+rVV10 in VASP. The learned potential PET-MAD ranked its faces and endings, and with D3 chose the arrangement, and but for magnetic metals and some other magnets set the film's thinning and inner displacements and each slab's far face, which DFT holds as they are. r²SCAN+rVV10 in our DFT code (PAW, 480 eV, dipole correction) relaxed up to 6 Å on each side of the interface, and the same atoms of each slab alone, for up to three pairs of endings. The values are those of the pair with the highest work of separation less the cost of its two cuts, which is the potential's less what the bare slabs gain in DFT.", "check_against_measurements": {"summary": "The works were compared with published values for 30 pairs. The 6 pairs of solid elements, whose values rest on estimated surface energies, were 0.27 J/m² off (root mean square), but the 24 of a metal on a carbide, nitride or boride, mostly measured as liquid drops and then raised by 28% (the median by which the solid metals' calculated surface energies exceed their liquids' measured surface tensions), were 1.3 J/m² too high on average, and their differences hardly beat predicting none (1.15 against 1.26 J/m²). The work functions of 41 faces, nearly all of elements, were 0.31 eV off, and 0.11 eV too low on average. Works between other compounds, and the distance, are unchecked. About a fifth of the library was added after this comparison: most of its magnets, ordered alloys and semimetals, every crystal of over 24 atoms, and those with Pr, Nd or a noble gas.", "properties": {"work of separation": {"bar": "missed, with an error in a change of 1.18 J/m², against a bar of 0.45 and 1.44 for predicting no change", "least_change_taken_as_resolved": "1.45 J/m²"}, "contact potential": {"bar": "missed, with an error in a change of 0.41 eV, against a bar of 0.30 and 0.82 for predicting no change", "least_change_taken_as_resolved": "0.45 eV"}}}, "warnings": ["Nothing tests how far the two crystals would react in time, or whether this interface could be grown. Other faces, endings or oxygen contents can give very different values."], "substrate": {"formula": "Cu3Al", "space_group": "Pmmn", "lattice_lengths_A": [4.175, 5.096, 4.498], "face": "(100)", "cells_in_the_ending": 1, "outer_planes_before_relaxing": "Cu₃Al, Cu₃Al at 2.1 Å", "on_the_relaxed_bare_face": "each element's outermost atom lies at a depth of 0.0 Å for Al and 0.1 Å for Cu", "bare_work_function_eV": 4.93}, "film": {"formula": "Cr3C", "space_group": "Pnma", "lattice_lengths_A": [5.187, 6.558, 4.47], "face": "(010)", "cells_in_the_ending": 1, "outer_planes_before_relaxing": "Cr₂, Cr₂ at 0.7 Å, Cr₂C₂ at 2.0 Å", "on_the_relaxed_bare_face": "each element's outermost atom lies at a depth of 0.0 Å for Cr and 1.9 Å for C", "note": "The lattice lengths are the unstrained crystal's, and the bare levels the strained film's.", "bare_work_function_eV": 4.42}, "fit": "1 cell of Cr₃C(010) on 1 of Cu₃Al(100), with [001] along [001], in 22.9 Å² and 56 atoms; the film is strained by +0.6% and −1.8% in the plane and +0.5% along its normal", "values": {"work_of_separation_J_per_m2": 4.46, "shortest_distance_across_A": 2.4, "contact_potential_eV": -0.51}, "standard_errors": {}, "definitions": {"work_of_separation_J_per_m2": "The energy to part the interface into two relaxed slabs, with the film still strained.", "shortest_distance_across_A": "The shortest distance between an atom of the substrate and one of the film.", "contact_potential_eV": "The film's work function less the substrate's, on the bare faces that join."}, "search": ["the learned potential PET-MAD, with D3's dispersion, relaxed 30 placings of 3 pairs of endings, and has a work of separation of 4.75 J/m² for this one", "Cu₃Al ends, before relaxing and in one cell of its face, in Cu₃Al, Cu₃Al at 2.1 Å", "Cr₃C ends, before relaxing and in one cell of its face, in Cr₂, Cr₂ at 0.7 Å, Cr₂C₂ at 2.0 Å"], "other_endings": ["in the same DFT with Cr₃C ending in Cr₂, Cr₂C₂ at 1.3 Å, Cr₂ at 2.6 Å, which ranks 0.61 J/m² behind: contact potential −0.62 eV and work of separation 4.12 J/m², with a bare work function of 4.30 eV for Cr₃C and Cr–Cu nearest across (its joined cell's furthest atom, of Al, moved 0.62 Å)"], "bonding": "shortest distance across 2.40 Å (Cr–Cu, the film's atom first); contacts within 1.17 times their covalent radii and 0.7 Å of both atoms' shortest: Cr–Cu 43.6 per nm² at 2.40–3.09 Å, Cr–Al 17.4 per nm² at 2.62–2.76 Å", "structure": {"cell_A": [[4.498, 0.0, 0.0], [0.0, 5.096, 0.0], [0.0, 0.0, 38.4]], "symbols": "Cu Cu Cu Al Cu Cu Cu Al Cu Cu Cu Al Cu Cu Cu Al Cu Cu Cu Al Cu Cu Cu Al Cr Cr C C Cr Cr Cr Cr Cr Cr C C Cr Cr Cr Cr Cr Cr C C Cr Cr Cr Cr Cr Cr C C Cr Cr Cr Cr", "substrate_atoms": 24, "positions_from_the_learned_potential_A": [[3.75, 5.09, 7.28], [1.5, 3.82, 7.28], [1.51, 1.27, 7.28], [3.76, 2.55, 7.19], [0.72, 2.55, 9.36], [2.98, 3.81, 9.35], [2.98, 1.28, 9.35], [0.73, 5.1, 9.34], [3.75, 5.1, 11.42], [1.5, 3.82, 11.42], [1.5, 1.27, 11.42], [3.74, 2.55, 11.42], [0.74, 2.54, 13.5], [2.96, 3.83, 13.5], [2.98, 1.29, 13.48], [0.74, 5.07, 13.5], [3.77, 0.08, 15.52], [1.53, 3.77, 15.7], [1.47, 1.24, 15.54], [3.78, 2.6, 15.54], [0.53, 2.33, 17.91], [3.34, 4.05, 17.56], [2.77, 1.58, 17.52], [1.08, 4.93, 17.89], [1.21, 4.61, 31.21], [0.26, 2.06, 31.21], [2.05, 1.3, 31.17], [3.92, 3.84, 31.17], [2.55, 2.92, 30.19], [3.42, 0.37, 30.19], [1.15, 1.07, 29.3], [0.33, 3.62, 29.3], [2.58, 4.37, 28.09], [3.39, 1.82, 28.1], [1.58, 2.63, 28.06], [4.4, 0.08, 28.06], [0.33, 3.61, 26.79], [1.15, 1.06, 26.79], [3.4, 0.35, 26.05], [2.58, 2.9, 26.05], [1.15, 4.71, 24.77], [0.33, 2.17, 24.77], [2.18, 1.35, 24.78], [3.8, 3.9, 24.77], [2.55, 2.91, 23.54], [3.43, 0.37, 23.54], [1.17, 1.09, 22.74], [0.3, 3.64, 22.73], [2.55, 4.4, 21.5], [3.42, 1.85, 21.5], [1.53, 2.64, 21.5], [4.45, 0.08, 21.48], [0.2, 3.6, 20.15], [1.28, 1.08, 20.19], [3.61, 0.63, 19.57], [2.39, 3.18, 19.6]], "relaxed_positions_A": [[3.75, 5.09, 7.28], [1.5, 3.82, 7.28], [1.51, 1.27, 7.28], [3.76, 2.55, 7.19], [0.72, 2.55, 9.36], [2.98, 3.81, 9.35], [2.98, 1.28, 9.35], [0.73, 5.1, 9.34], [3.75, 5.1, 11.42], [1.5, 3.82, 11.42], [1.5, 1.27, 11.42], [3.74, 2.55, 11.42], [0.76, 2.53, 13.49], [2.95, 3.83, 13.51], [2.99, 1.28, 13.49], [0.73, 5.05, 13.5], [3.78, 0.08, 15.56], [1.54, 3.76, 15.74], [1.48, 1.22, 15.54], [3.81, 2.59, 15.53], [0.51, 2.34, 17.93], [3.31, 4.04, 17.57], [2.76, 1.57, 17.53], [1.05, 4.93, 17.91], [1.21, 4.62, 31.24], [0.26, 2.07, 31.23], [2.04, 1.31, 31.2], [3.92, 3.86, 31.19], [2.54, 2.93, 30.21], [3.42, 0.38, 30.22], [1.15, 1.08, 29.32], [0.32, 3.63, 29.32], [2.58, 4.38, 28.12], [3.39, 1.83, 28.12], [1.58, 2.64, 28.09], [4.4, 0.09, 28.08], [0.33, 3.63, 26.82], [1.15, 1.08, 26.82], [3.4, 0.36, 26.08], [2.58, 2.91, 26.08], [1.14, 4.73, 24.8], [0.33, 2.18, 24.8], [2.18, 1.36, 24.8], [3.79, 3.91, 24.8], [2.56, 2.92, 23.54], [3.41, 0.37, 23.54], [1.16, 1.1, 22.75], [0.31, 3.65, 22.74], [2.57, 4.41, 21.52], [3.41, 1.86, 21.51], [1.53, 2.66, 21.52], [4.45, 0.11, 21.5], [0.21, 3.64, 20.17], [1.28, 1.09, 20.2], [3.64, 0.66, 19.58], [2.35, 3.18, 19.6]], "largest_force_eV_per_A": 0.042}, "run_times": ["structure search with the learned potential PET-MAD and D3 (56 atoms): 159 s on 16 vCPUs (AMD EPYC).", "r²SCAN+rVV10 relaxation of a slab in our DFT code, 5 runs (24 to 56 atoms): 44 to 143 s each on 16 vCPUs (AMD EPYC, Intel Xeon).", "r²SCAN+rVV10 single point of a slab in our DFT code, 5 runs (24 to 56 atoms): 18 to 119 s each on 16 vCPUs (AMD EPYC)."]}